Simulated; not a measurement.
{"formula": "MoPt3Si4", "space_group": "Pnma", "property": "surface energy and work function", "of": {"face": "(1 0 0)", "termination": "0.5 Pt (out of MoPt3), with 0.5 Si (out of 2 Si) at 0.97 Å, 1.5 Si (out of 2 Si) at 1.81 Å, MoPt2.5 (out of MoPt3) at 2.75 Å and 2 Si at 3.69 Å beneath it as cut"}, "method": {"name": "r²SCAN on a slab", "program": "dft", "known_error": "In our r²SCAN tests, work functions were 0.2 eV too low on average and up to 0.7 (37 faces of 16 crystals), and five elements' mean surface energies within 21% of measurement; compounds' are untested."}, "notes": ["The surface stress is rough: in our test on one face of a metal, it went from 0.8 to 1.9 N/m with the mesh and the thickness.", "The cut isn't flat, but goes round some atoms.", "The cut breaks 21.0 Pt–Si (2.39 to 2.73 Å), 9.4 Pt–Pt (2.84 to 2.91 Å), 4.7 Mo–Pt (2.93 to 2.95 Å) and 4.7 Mo–Si (2.55 Å) bonds per nm², for the two new faces together.", "The slab is bare and stoichiometric. A learned potential (PET-OMat) chose its cut and starting positions, from which r²SCAN relaxed it. A reconstruction may have been missed, and no other thickness was tried.", "The values leave out spin–orbit coupling."], "values": {"surface_energy_J_per_m2": 2.1, "work_function_eV": 4.93, "tensile_surface_stress_averaged_over_directions_N_per_m": 1.4, "outer_atoms_move_out_from_slab_middle_A": {"Pt": -0.29}}, "structure": {"cell": {"a": 5.531, "b": 3.499, "c": 24.442}, "sites": [["Mo", "4c", 0.0042, 0.25, 0.2102], ["Pt", "4c", 0.496, 0.25, 0.5484], ["Pt", "4c", 0.5025, 0.25, 0.1694], ["Pt", "4c", 0.496, 0.25, 0.9258], ["Si", "4c", 0.1597, 0.25, 0.1097], ["Si", "4c", 0.1802, 0.25, 0.8542], ["Si", "4c", 0.1793, 0.25, 0.4806], ["Si", "4c", 0.168, 0.25, 0.7256]], "relaxed_in": "r²SCAN", "starting_structure": "a measured one from the Crystallography Open Database", "slab": {"atoms": 64, "thickness_A": 11.1, "surface_cell": {"a": 3.5, "b": 24.44, "gamma": 90.0}}}, "ground_state": {"method": "r²SCAN", "program": "dft", "energy_above_hull_meV_per_atom": 0, "magnetic_order": "none"}, "notes_on_the_results": {"notes": ["Another cut of this face gives 2.06 J/m²."]}, "run_times": {"this_property": ["The learned potential PET-OMat, first guess at the structure, which DFT may not use (32 atoms): 12 s on 4 vCPUs (Intel Xeon).", "The learned potential PET-OMat, screening and relaxations of candidate slabs, 4 runs: from 80 s (at most 112 atoms, 1 face) to 4.5 min (at most 190 atoms, 7 faces) on 16 vCPUs (AMD EPYC), summing to 10 min.", "r²SCAN relaxation in a fixed cell, 4 runs (64 atoms, cell with vacuum): from 1.9 min (22 k-points, 9 steps) to 4.4 min (42 k-points, 8 steps) on 16 vCPUs, summing to 12 min.", "r²SCAN single point, 7 runs: from 51 s (32 atoms, 576 k-points) to 2.9 min (64 atoms, 80 k-points, cell with vacuum) on 16 vCPUs, summing to 13 min.", "Together these used 9.3 vCPU-hours.", "These runs were for 4 cuts of its faces together."]}}